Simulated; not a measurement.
{"material": "amorphous SiO₂/largely crystalline HfO₂ with an oxide layer of 75% Mo and 25% Dy", "family": "dipole layers between amorphous silica and largely crystalline hafnia", "design": {"dopant": "Mo", "codopant": "Dy", "share": 25}, "added_cations_1e14_per_cm2": {"Dy": 1.81, "Mo": 5.44}, "method": "Learned potentials made this structure. NEP89 quenched the two films, and PET-MAD relaxed them, and then, with every mass set to 25 u, melted the middle of the stack at 5000 K, held it at 3200 K for 4.5 ps, cooled it to 1400 K in 9 ps and then to 100 K, and relaxed it. r²SCAN in our DFT code at 500 eV (PAW, Γ point, dipole correction) then relaxed it for up to 12 steps, towards 0.12 eV/Å. Atoms tagged 0 stayed where the potentials put them, and those tagged 2 moved as one body. The undoped stacks' and crystalline oxides' values were calculated beforehand in our DFT code, with the same PAW files. A threshold shift is the vacuum step of a blank, which is the same stack with a layer of HfO₂, less this stack's. The learned potential is poor for open 4f shells, so it melted Y in place of Dy, and only the DFT relaxation tells the two apart. There Dy is trivalent, with its 4f electrons held in the core, so their levels are left out of the gap.", "check_against_measurements": "This method missed its check: for six elements, differences between mean shifts were 0.32 V off, where 0.25 was allowed and predicting no change gives 0.44. That supports a large change's direction, and not its size. The other quantities are unchecked. Measured with Dy alone, in other stacks: about −0.25 V from a 1 nm cap, of which an unknown share reached the interface (Van Elshocht et al., Journal of Vacuum Science and Technology B 27, 209, 2009). No measured shift was compared for Mo.", "limits": "There is no silicon channel, gate metal or fixed charge, and the layer was put at the interface by hand. The potentials have no explicit long-range electrostatics. PET-MAD's energies favour large dipoles more than r²SCAN's do, so it probably exaggerates differences between layers. The slab's free faces can set its gap. The melt's height is fixed by an assumed volume for each oxide, which the added thickness mostly repeats.", "note": "This is one small glass. Its step scatters from glass to glass by 0.6 to 1.2 V, depending on the layer, so only the mean of many is a prediction. A state's shares are as our DFT code divides it among the atoms, and another division would give other shares.", "caution": "Some of these results are doubtful; see the notes after them.", "zero_of_the_shifts": "The blank only adds HfO₂ to HfO₂, which should shift nothing, yet its vacuum step lies 0.26 ± 0.05 V from that of the stack with no layer, for an unknown cause. So the zero of these shifts is unsure by about that much, and those from the blank were mostly more negative than the measured ones. This layer's mean shift is negative from the blank and positive from the stack with no layer, so the calculation doesn't show which way it moves a threshold.", "threshold_shift_of_all_cells_V": {"mean": -0.153, "standard_error": 0.077, "cells": 123, "mean_from_the_stack_with_no_layer": 0.105}, "r2SCAN": {"vacuum_step_hafnia_less_silica_eV": -1.623, "slab_gap_eV": 2.068, "highest_filled_state_shares": {"Si": 0.0, "O": 0.94, "Hf": 0.06, "Mo": 0.0, "Dy": 0.0}, "lowest_empty_state_shares": {"Si": 0.0, "O": 0.37, "Hf": 0.05, "Mo": 0.58, "Dy": 0.0}, "threshold_shift_V": -0.21, "largest_force_left_eV_per_angstrom": 0.132, "dopants": {"Dy": {"effective_coordination_number": 5.56, "oxygen_bond_angstrom": 2.256, "share_of_its_oxygens_on_Si": 0.33, "share_of_its_oxygens_on_Hf": 0.42}, "Mo": {"effective_coordination_number": 4.0, "oxygen_bond_angstrom": 1.799, "share_of_its_oxygens_on_Si": 0.16, "share_of_its_oxygens_on_Hf": 0.52}}, "Si_O_Si_bridges": 42, "oxygens_on_one_Si": 12, "O_O_bonds": 0}, "structure_from_the_learned_potentials": {"cell_angstrom": [10.5, 10.5, 31.0], "elements": "Si O O O O Si O Si O O O O O O O O Si O O O O Si Si O Si Si Si Si O O O O O O O O O Si O O O Si Si O O O Si O Si Si Si Si O O Si O O O O O O O Si Si O O Si Si O Si O O Hf O O O Hf O O Hf O Hf Hf Hf O O O Hf Hf Hf O O O O O O O O O O O Hf O Hf Hf O O O Hf Hf O Hf O Hf O O O O O Hf Hf O O O O O Hf O O O O Hf Hf O Hf O O O O O O O Hf Hf O O O O Mo Dy O O Mo Dy Mo O O O O O O Mo O O O O Mo O Mo O O O O", "tags": "11111001100110100000000001110111011111111100100110011011011010110000000121211111112121121212121212212222112111111121222221222111221221112222122211111111111111111111111111111", "positions_angstrom": [[2.683, 9.658, 11.201], [5.862, 2.125, 12.151], [1.337, 1.444, 13.437], [2.703, 8.068, 10.889], [4.017, 10.419, 10.709], [8.188, 0.898, 7.128], [1.486, 5.811, 5.48], [4.596, 7.779, 18.649], [9.974, 5.354, 13.34], [5.612, 6.841, 7.476], [10.018, 4.666, 8.739], [5.239, 4.634, 12.036], [4.494, 3.075, 14.135], [2.063, 1.444, 8.1], [8.79, 9.275, 10.684], [3.98, 1.221, 6.151], [5.26, 0.381, 6.722], [0.76, 6.857, 7.795], [5.217, 0.581, 8.322], [10.128, 4.132, 6.232], [8.543, 2.496, 7.455], [6.962, 6.324, 8.275], [1.515, 7.2, 6.389], [6.756, 0.891, 6.316], [4.861, 9.972, 9.43], [1.61, 6.918, 11.144], [9.768, 2.218, 11.063], [1.171, 10.325, 13.616], [9.312, 0.175, 6.154], [3.183, 2.819, 11.958], [7.808, 5.281, 11.933], [1.668, 3.984, 13.772], [3.102, 7.544, 6.602], [0.14, 7.562, 11.063], [7.615, 2.372, 14.486], [10.46, 9.592, 12.788], [6.271, 9.45, 10.024], [1.686, 2.801, 12.662], [1.53, 10.4, 10.331], [10.262, 1.557, 9.652], [6.465, 5.497, 9.607], [4.679, 3.155, 12.478], [1.259, 4.335, 6.193], [4.125, 8.691, 8.737], [1.66, 5.747, 10.028], [7.865, 5.227, 7.409], [2.407, 1.551, 6.469], [8.724, 7.653, 12.809], [8.547, 6.078, 13.171], [0.943, 5.465, 8.616], [9.067, 4.085, 7.488], [7.745, 9.178, 9.457], [7.256, 0.031, 12.916], [0.387, 9.993, 8.019], [9.648, 8.569, 11.857], [6.053, 3.789, 16.362], [1.448, 0.438, 5.773], [9.456, 1.366, 12.478], [5.891, 7.026, 11.784], [7.754, 7.709, 8.707], [0.562, 3.114, 11.516], [8.077, 10.421, 8.474], [6.379, 5.632, 11.211], [1.027, 5.474, 13.731], [0.643, 8.482, 5.836], [5.111, 9.277, 6.397], [0.287, 9.986, 6.395], [4.492, 8.036, 7.28], [2.027, 2.975, 5.736], [0.948, 0.635, 9.02], [1.867, 4.512, 7.696], [1.194, 6.178, 15.16], [8.42, 9.725, 23.982], [0.488, 8.969, 19.243], [4.539, 9.718, 25.468], [8.612, 2.545, 21.66], [7.408, 2.512, 20.053], [5.974, 6.28, 21.676], [7.598, 6.034, 14.472], [4.695, 7.956, 21.502], [8.693, 6.366, 21.789], [7.469, 9.722, 20.036], [0.585, 0.963, 25.079], [2.006, 9.898, 20.016], [7.305, 0.976, 23.699], [0.702, 9.806, 21.637], [4.102, 2.17, 16.902], [5.836, 0.971, 25.092], [4.967, 4.441, 21.427], [3.177, 6.209, 23.988], [4.265, 0.064, 15.634], [1.73, 9.711, 25.506], [5.896, 7.77, 19.67], [4.539, 6.212, 25.47], [7.614, 6.442, 17.949], [1.731, 6.208, 25.507], [3.426, 9.731, 21.789], [6.984, 6.224, 25.52], [1.734, 2.71, 25.506], [3.493, 6.22, 21.704], [4.589, 4.468, 23.505], [0.587, 7.962, 25.083], [4.585, 0.966, 23.507], [0.586, 4.461, 25.082], [2.273, 5.972, 19.821], [6.006, 0.848, 19.518], [4.542, 2.72, 25.462], [7.6, 9.184, 17.878], [4.376, 0.592, 17.973], [9.964, 0.973, 21.398], [5.923, 2.577, 21.497], [4.798, 0.894, 21.402], [6.221, 8.015, 15.678], [2.576, 6.027, 16.55], [9.832, 0.975, 23.495], [3.435, 2.646, 21.888], [9.836, 7.97, 23.5], [4.589, 7.961, 23.51], [9.789, 9.725, 25.453], [5.836, 4.471, 25.094], [8.422, 6.224, 23.988], [3.526, 4.214, 20.033], [7.307, 7.973, 23.702], [6.985, 2.722, 25.514], [6.982, 9.722, 25.512], [8.638, 9.811, 21.802], [7.432, 6.31, 20.291], [5.969, 9.655, 21.454], [2.058, 0.961, 23.691], [9.79, 6.219, 25.461], [1.481, 6.64, 18.087], [8.42, 2.725, 23.984], [3.175, 9.712, 23.989], [1.153, 4.13, 19.741], [10.057, 8.046, 21.322], [2.975, 8.083, 16.193], [9.834, 4.473, 23.499], [2.063, 7.96, 23.698], [7.307, 4.478, 23.704], [2.059, 4.46, 23.693], [0.946, 6.74, 20.974], [9.793, 2.721, 25.455], [5.838, 7.968, 25.097], [3.175, 2.713, 23.984], [4.411, 8.404, 13.896], [8.543, 8.024, 19.936], [4.146, 6.36, 18.12], [3.484, 1.201, 19.841], [4.462, 8.873, 15.556], [5.608, 6.5, 13.81], [8.185, 2.622, 11.016], [9.393, 7.941, 16.279], [7.626, 1.654, 12.763], [0.926, 8.919, 17.021], [1.998, 2.771, 20.517], [8.65, 0.819, 19.773], [1.113, 9.922, 15.15], [0.925, 2.651, 21.885], [4.238, 5.524, 15.293], [2.495, 9.834, 12.783], [7.915, 2.852, 18.009], [7.684, 1.959, 16.453], [6.697, 4.445, 20.028], [2.563, 10.194, 18.017], [0.991, 1.289, 19.872], [6.38, 0.872, 16.821], [7.756, 7.793, 16.839], [9.053, 0.967, 16.395], [4.409, 3.663, 15.869], [3.404, 8.135, 19.775], [1.877, 6.29, 12.61], [4.916, 9.038, 17.692], [2.853, 4.133, 16.849]]}, "structure_after_r2SCAN": {"cell_angstrom": [10.5, 10.5, 31.0], "elements": "Si O O O O Si O Si O O O O O O O O Si O O O O Si Si O Si Si Si Si O O O O O O O O O Si O O O Si Si O O O Si O Si Si Si Si O O Si O O O O O O O Si Si O O Si Si O Si O O Hf O O O Hf O O Hf O Hf Hf Hf O O O Hf Hf Hf O O O O O O O O O O O Hf O Hf Hf O O O Hf Hf O Hf O Hf O O O O O Hf Hf O O O O O Hf O O O O Hf Hf O Hf O O O O O O O Hf Hf O O O O Mo Dy O O Mo Dy Mo O O O O O O Mo O O O O Mo O Mo O O O O", "tags": "11111001100110100000000001110111011111111100100110011011011010110000000121211111112121121212121212212222112111111121222221222111221221112222122211111111111111111111111111111", "positions_angstrom": [[2.661, 9.684, 11.204], [5.805, 2.232, 11.879], [1.148, 1.506, 13.225], [2.655, 8.096, 10.9], [4.005, 10.42, 10.706], [8.188, 0.898, 7.128], [1.486, 5.811, 5.48], [4.589, 8.152, 18.272], [9.848, 5.29, 13.323], [5.612, 6.841, 7.476], [10.018, 4.666, 8.739], [4.986, 4.67, 11.679], [4.559, 3.271, 13.892], [2.063, 1.444, 8.1], [8.747, 9.304, 10.663], [3.98, 1.221, 6.151], [5.26, 0.381, 6.722], [0.76, 6.857, 7.795], [5.217, 0.581, 8.322], [10.128, 4.132, 6.232], [8.543, 2.496, 7.455], [6.962, 6.324, 8.275], [1.515, 7.2, 6.389], [6.756, 0.891, 6.316], [4.861, 9.972, 9.43], [1.56, 6.943, 11.106], [9.698, 2.329, 10.911], [1.049, 10.413, 13.513], [9.312, 0.175, 6.154], [3.074, 2.79, 11.823], [7.384, 5.325, 12.347], [1.614, 3.99, 13.687], [3.102, 7.544, 6.602], [0.088, 7.572, 10.968], [7.575, 2.661, 14.255], [10.377, 9.583, 12.738], [6.263, 9.457, 10.026], [1.59, 2.856, 12.517], [1.503, 10.429, 10.346], [10.253, 1.596, 9.571], [6.584, 5.486, 9.624], [4.579, 3.21, 12.25], [1.259, 4.335, 6.193], [4.125, 8.691, 8.737], [1.671, 5.754, 10.018], [7.865, 5.227, 7.409], [2.407, 1.551, 6.469], [8.67, 7.618, 12.707], [8.487, 6.129, 13.29], [0.943, 5.465, 8.616], [9.067, 4.085, 7.488], [7.722, 9.179, 9.433], [7.13, 0.22, 12.91], [0.387, 9.993, 8.019], [9.606, 8.562, 11.785], [5.787, 3.947, 16.292], [1.448, 0.438, 5.773], [9.311, 1.372, 12.231], [5.737, 7.094, 11.638], [7.754, 7.709, 8.707], [0.456, 3.245, 11.414], [8.077, 10.421, 8.474], [6.211, 5.667, 11.17], [0.924, 5.46, 13.682], [0.643, 8.482, 5.836], [5.111, 9.277, 6.397], [0.287, 9.986, 6.395], [4.492, 8.036, 7.28], [2.027, 2.975, 5.736], [0.948, 0.635, 9.02], [1.867, 4.512, 7.696], [1.073, 6.163, 15.105], [8.354, 10.093, 23.613], [0.437, 9.23, 19.058], [4.473, 10.086, 25.1], [8.544, 2.889, 21.281], [7.335, 2.849, 19.687], [5.926, 6.646, 21.292], [7.704, 6.342, 14.702], [4.682, 8.31, 21.136], [8.638, 6.735, 21.428], [7.399, 10.046, 19.603], [0.519, 1.332, 24.71], [1.958, 10.252, 19.746], [7.239, 1.344, 23.33], [0.65, 10.192, 21.356], [3.647, 2.209, 16.309], [5.771, 1.339, 24.724], [4.939, 4.804, 21.074], [3.111, 6.577, 23.619], [4.326, 0.258, 14.994], [1.664, 10.079, 25.138], [5.887, 8.155, 19.291], [4.473, 6.581, 25.101], [7.705, 6.62, 17.691], [1.666, 6.576, 25.138], [3.374, 10.091, 21.419], [6.919, 6.593, 25.152], [1.668, 3.078, 25.137], [3.444, 6.592, 21.373], [4.523, 4.836, 23.136], [0.522, 8.33, 24.715], [4.52, 1.334, 23.138], [0.52, 4.829, 24.714], [2.176, 6.309, 19.599], [5.946, 1.212, 19.168], [4.476, 3.088, 25.093], [7.524, 9.286, 17.419], [4.249, 0.908, 17.619], [9.888, 1.318, 21.03], [5.857, 2.93, 21.148], [4.752, 1.25, 21.032], [6.098, 8.158, 15.417], [2.638, 6.32, 16.284], [9.766, 1.344, 23.126], [3.361, 2.979, 21.522], [9.771, 8.338, 23.131], [4.524, 8.329, 23.141], [9.724, 10.093, 25.084], [5.77, 4.839, 24.726], [8.357, 6.592, 23.619], [3.464, 4.58, 19.73], [7.242, 8.341, 23.333], [6.919, 3.09, 25.146], [6.916, 10.09, 25.143], [8.569, 10.164, 21.415], [7.404, 6.646, 19.914], [5.921, 10.012, 21.071], [1.993, 1.329, 23.322], [9.725, 6.587, 25.092], [1.542, 6.993, 17.826], [8.355, 3.093, 23.615], [3.109, 10.08, 23.621], [1.084, 4.489, 19.399], [9.992, 8.421, 20.966], [2.876, 8.364, 15.807], [9.768, 4.841, 23.13], [1.997, 8.328, 23.329], [7.241, 4.846, 23.335], [1.993, 4.829, 23.324], [0.861, 7.048, 20.746], [9.727, 3.089, 25.086], [5.772, 8.336, 24.728], [3.109, 3.081, 23.616], [4.38, 8.418, 13.545], [8.489, 8.376, 19.57], [4.277, 6.748, 17.642], [3.431, 1.564, 19.471], [4.421, 9.08, 15.14], [5.653, 6.602, 13.718], [8.161, 2.853, 10.87], [9.443, 8.1, 15.994], [7.528, 1.813, 12.585], [0.877, 9.078, 16.848], [1.926, 3.128, 20.184], [8.593, 1.143, 19.385], [0.948, 10.174, 15.06], [0.851, 3.03, 21.545], [4.054, 5.652, 14.891], [2.414, 9.898, 12.775], [7.912, 3.152, 17.643], [7.608, 2.167, 16.168], [6.644, 4.779, 19.684], [2.475, 10.449, 17.753], [0.943, 1.63, 19.534], [6.194, 1.217, 16.548], [7.786, 7.848, 16.436], [8.872, 1.054, 16.153], [4.22, 3.815, 15.64], [3.399, 8.437, 19.423], [1.731, 6.323, 12.582], [4.814, 9.433, 17.318], [2.942, 4.457, 16.828]]}, "notes_on_the_results": {"known_limit": "Where our DFT code holds a lanthanide's 4f shell in the core, it uses pslibrary's PAW files with an added f projector. That projector was set by agreement with VASP, so a repeat in VASP isn't wholly independent. "}, "run_times": ["melt and quench of 2 cells with the learned potential PET-MAD, 64 runs (173 atoms): 3,286 to 8,444 s each on 4 vCPUs (AMD EPYC, Intel Xeon).", "r²SCAN relaxation in our DFT code, 126 runs (173 atoms): 131 to 970 s each on 16 vCPUs (AMD EPYC, Intel Xeon).", "HSE06 single point in our DFT code, 4 runs (173 atoms): 811 to 1,374 s each on 16 vCPUs (AMD EPYC, Intel Xeon)."]}